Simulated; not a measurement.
{"material": "amorphous Sr₀.₇Al₀.₃O₀.₈₄N₀.₂₁ on 4H-SiC", "family": "amorphous insulators on GaN and silicon carbide", "design": {"channel": "4H-SiC", "host": "Sr", "guest": "Al", "share": 0.3, "nitrogen": 0.2}, "what": "one cell of amorphous Sr₀.₇Al₀.₃O₀.₈₄N₀.₂₁", "formula": "Al16Sr38N12O44", "method": "Quenched from the melt with the learned potential PET-MAD, which also gave the vibrations, and relaxed with its cell in r²SCAN (our DFT code). The gap with vibrations is from one snapshot, so its difference from the gap at rest is noisy. A gap is at Γ. It passes over one filled level for every 20 anions, and up to as many empty ones that are spread over fewer than ten atoms. Our DFT code is version 0.2.0, and VASP is version 6.6.1, in our patched build r10. PET-MAD gives forces in two ways, as the gradient of its energy and by a quicker direct prediction, which needn't agree with it. This cell was quenched with the gradient, and the glasses in the method's own check against measurements with the direct forces. The optical permittivity is from r²SCAN in VASP.", "check_against_measurements": {"summary": "Barriers for holes were compared with 18 photoemission values from three groups, mostly of simple oxides on GaN. A change of insulator within one group's values was 0.63 eV off, against 1.03 eV for predicting no change, but among the metal oxides alone it was hardly better than predicting no change. Barriers for electrons failed the same check (1.6 eV off, no better than no change), and oxynitrides, the interface's own dipole and the other properties are unchecked.", "properties": {"barrier for holes": {"bar": "missed, with an error in a change of 0.63 eV, where 0.5 was allowed and predicting no change gives 1.03", "least_change_taken_as_resolved": "0.65 eV"}}, "failed": {"barrier for electrons": "an error in a change of 1.63 eV, against a bar of 0.50 and 1.60 for predicting no change"}}, "known_limit": "Against 12 measured cases on GaN and SiC, ten of this method's conduction edges were within about 0.8 eV, as often high as low. MgO's was about 3 eV too low, and that of an oxide of Al and Ti 1.5 eV too high. So a change in the barrier for electrons between insulators was no better than predicting none.", "caveats": ["By our own rule, a cell is partly crystallised if its cations' strongest Bragg peak is over half a perfect crystal's. Glassy ones have 0.15 to 0.4 of it, and some lie between.", "The hybrid's gaps of these glasses can miss those of real films by about 2 eV either way. Silica's is 9.9 eV against a measured 8.9 (Afanas'ev and Stesmans, 2000), and MgO's barriers on GaN are 2.3 eV for holes and 0.1 for electrons, against a measured 1.2 and 2.8 (Supardan and colleagues, 2019)."], "quench_ps": 13.8, "partly_crystallised": false, "density_g_cm3": 4.098, "optical_permittivity_zz": 3.523, "gap_ev": {"r2scan": 2.015, "hse06": 2.745, "dielectric_dependent_pbe0": 3.711, "dielectric_dependent_pbe0_with_vibrations": 3.521}, "cations": {"Al": {"anions_around": 3.938, "median_bond_angstrom": 1.809}, "Sr": {"anions_around": 5.5, "median_bond_angstrom": 2.567}}, "largest_force_left_ev_angstrom": 0.052, "structure_from_learned_potential": {"lattice_angstrom": [[12.474, 0.0, 0.0], [0.0, 12.474, 0.0], [0.0, 0.0, 12.474]], "sites_fractional": [["Al", 0.1069, 0.2194, 0.2065], ["Sr", 0.1032, 0.5988, 0.0747], ["O", 0.5069, 0.4717, 0.1868], ["Sr", 0.9178, 0.5655, 0.8166], ["O", 0.4103, 0.9887, 0.0445], ["Sr", 0.6513, 0.5283, 0.3029], ["O", 0.4017, 0.7494, 0.4185], ["O", 0.2018, 0.4029, 0.7262], ["Sr", 0.0328, 0.9771, 0.1683], ["O", 0.5644, 0.3187, 0.9105], ["Sr", 0.5489, 0.1129, 0.009], ["O", 0.828, 0.1448, 0.5128], ["Sr", 0.0669, 0.3019, 0.824], ["Sr", 0.9097, 0.0748, 0.6957], ["O", 0.7746, 0.7075, 0.4705], ["Sr", 0.5046, 0.8536, 0.9454], ["Sr", 0.684, 0.5644, 0.5491], ["Sr", 0.5554, 0.4747, 0.7822], ["Sr", 0.3834, 0.3834, 0.3004], ["O", 0.4286, 0.629, 0.8074], ["Sr", 0.9226, 0.4102, 0.2467], ["O", 0.0703, 0.5833, 0.273], ["Sr", 0.491, 0.9021, 0.5023], ["Sr", 0.8131, 0.3286, 0.5596], ["O", 0.8205, 0.7641, 0.8377], ["Sr", 0.6239, 0.3421, 0.1062], ["N", 0.64, 0.6663, 0.7155], ["Al", 0.9961, 0.2695, 0.0522], ["O", 0.9235, 0.3846, 0.7202], ["Sr", 0.368, 0.5909, 0.5284], ["N", 0.6718, 0.9891, 0.4006], ["N", 0.4873, 0.249, 0.4563], ["Sr", 0.5028, 0.7758, 0.2521], ["Sr", 0.113, 0.2341, 0.4408], ["Sr", 0.309, 0.099, 0.1633], ["O", 0.053, 0.7633, 0.4749], ["Al", 0.5166, 0.368, 0.5369], ["Al", 0.2991, 0.3106, 0.6773], ["O", 0.3054, 0.9785, 0.7939], ["O", 0.6942, 0.9535, 0.9044], ["O", 0.4198, 0.389, 0.6467], ["Sr", 0.2527, 0.7996, 0.7613], ["Al", 0.2153, 0.0044, 0.3598], ["N", 0.2611, 0.227, 0.5606], ["O", 0.9159, 0.2423, 0.9428], ["Sr", 0.7749, 0.3283, 0.8486], ["Al", 0.4277, 0.981, 0.7269], ["O", 0.1883, 0.6518, 0.6405], ["Sr", 0.4371, 0.5694, 0.0451], ["O", 0.9613, 0.6321, 0.6345], ["Al", 0.1408, 0.4725, 0.3327], ["Al", 0.7706, 0.8442, 0.9549], ["O", 0.6635, 0.7415, 0.9639], ["Al", 0.6753, 0.0208, 0.7803], ["O", 0.7399, 0.1441, 0.8001], ["N", 0.8657, 0.8928, 0.0544], ["Al", 0.7648, 0.0151, 0.5116], ["O", 0.4262, 0.7451, 0.0877], ["N", 0.1495, 0.111, 0.2877], ["N", 0.1525, 0.2286, 0.0547], ["N", 0.9558, 0.21, 0.1823], ["Sr", 0.7763, 0.8302, 0.3298], ["Sr", 0.083, 0.4765, 0.6047], ["O", 0.9553, 0.642, 0.9821], ["Sr", 0.7866, 0.6286, 0.0806], ["O", 0.3365, 0.2343, 0.7938], ["Sr", 0.2672, 0.8448, 0.0695], ["O", 0.535, 0.0386, 0.8006], ["Sr", 0.2105, 0.7273, 0.3631], ["Al", 0.379, 0.1582, 0.5023], ["N", 0.452, 0.8404, 0.6968], ["Sr", 0.525, 0.2167, 0.724], ["Sr", 0.2511, 0.5548, 0.8373], ["O", 0.7637, 0.4575, 0.1623], ["O", 0.7351, 0.5375, 0.8787], ["Sr", 0.2018, 0.0527, 0.6457], ["O", 0.0732, 0.1289, 0.7611], ["Al", 0.7064, 0.6728, 0.8448], ["Al", 0.0679, 0.7246, 0.617], ["O", 0.8916, 0.9359, 0.5029], ["Al", 0.5091, 0.7179, 0.7323], ["N", 0.0505, 0.8629, 0.6703], ["Al", 0.0285, 0.8976, 0.5238], ["O", 0.1223, 0.9524, 0.0137], ["O", 0.045, 0.4213, 0.4283], ["O", 0.1912, 0.7205, 0.9287], ["O", 0.5225, 0.4904, 0.465], ["Sr", 0.3698, 0.303, 0.9704], ["O", 0.8015, 0.4572, 0.4214], ["O", 0.449, 0.2226, 0.1435], ["Sr", 0.9313, 0.6071, 0.4273], ["O", 0.6747, 0.7057, 0.2337], ["O", 0.3522, 0.0528, 0.3952], ["O", 0.1331, 0.9799, 0.4743], ["N", 0.2648, 0.4636, 0.0186], ["Sr", 0.0123, 0.8187, 0.9162], ["O", 0.6841, 0.1502, 0.1503], ["N", 0.167, 0.3559, 0.244], ["Al", 0.1731, 0.376, 0.0921], ["O", 0.6338, 0.3703, 0.6297], ["O", 0.4204, 0.0605, 0.6081], ["Sr", 0.5424, 0.1252, 0.3101], ["O", 0.0315, 0.4094, 0.0594], ["Sr", 0.816, 0.7924, 0.6377], ["O", 0.7268, 0.977, 0.653], ["Sr", 0.1939, 0.0857, 0.9066], ["O", 0.2568, 0.5247, 0.3932], ["Sr", 0.8072, 0.1425, 0.3], ["Sr", 0.8165, 0.0861, 0.014], ["O", 0.2199, 0.8964, 0.2633]]}, "structure_after_r2scan": {"lattice_angstrom": [[12.696, -0.47, 0.285], [-0.47, 12.687, -0.753], [0.285, -0.753, 11.722]], "sites_fractional": [["Al", 0.1287, 0.2109, 0.1981], ["Sr", 0.0858, 0.5667, 0.0598], ["O", 0.4788, 0.4654, 0.2636], ["Sr", 0.915, 0.5803, 0.8062], ["O", 0.4629, 0.9541, 0.0957], ["Sr", 0.6685, 0.5351, 0.3338], ["O", 0.4103, 0.7416, 0.3465], ["O", 0.2202, 0.4274, 0.7074], ["Sr", 0.0334, 0.9781, 0.1915], ["O", 0.5688, 0.3172, 0.9319], ["Sr", 0.565, 0.1268, 0.0072], ["O", 0.7752, 0.1619, 0.5479], ["Sr", 0.0803, 0.3248, 0.8043], ["Sr", 0.9038, 0.0992, 0.7158], ["O", 0.7683, 0.6785, 0.4798], ["Sr", 0.5185, 0.8459, 0.9236], ["Sr", 0.7036, 0.5408, 0.6015], ["Sr", 0.5545, 0.4582, 0.8207], ["Sr", 0.3581, 0.2977, 0.3091], ["O", 0.366, 0.634, 0.6673], ["Sr", 0.9148, 0.3827, 0.226], ["O", 0.0489, 0.5498, 0.2661], ["Sr", 0.4785, 0.8957, 0.4835], ["Sr", 0.8957, 0.3308, 0.5767], ["O", 0.8115, 0.7631, 0.841], ["Sr", 0.5839, 0.348, 0.1382], ["N", 0.5928, 0.6694, 0.7508], ["Al", 0.0262, 0.2279, 0.0316], ["O", 0.9096, 0.3971, 0.7702], ["Sr", 0.4177, 0.584, 0.4469], ["N", 0.6539, 0.9686, 0.4058], ["N", 0.5219, 0.2318, 0.4621], ["Sr", 0.533, 0.7752, 0.1831], ["Sr", 0.117, 0.2384, 0.4548], ["Sr", 0.3023, 0.0642, 0.0938], ["O", 0.0142, 0.797, 0.4608], ["Al", 0.5275, 0.3588, 0.5629], ["Al", 0.2964, 0.315, 0.6686], ["O", 0.3092, 0.999, 0.8159], ["O", 0.6988, 0.9496, 0.9177], ["O", 0.4332, 0.3579, 0.6864], ["Sr", 0.2593, 0.8057, 0.7593], ["Al", 0.2279, 0.0154, 0.3464], ["N", 0.2888, 0.2318, 0.5287], ["O", 0.9719, 0.1646, 0.9069], ["Sr", 0.7759, 0.345, 0.9092], ["Al", 0.4304, 0.9918, 0.7368], ["O", 0.1851, 0.7517, 0.5842], ["Sr", 0.3614, 0.5572, 0.1718], ["O", 0.9809, 0.6691, 0.6439], ["Al", 0.1315, 0.471, 0.337], ["Al", 0.7709, 0.8516, 0.9725], ["O", 0.6622, 0.7536, 0.9945], ["Al", 0.6807, 0.023, 0.8044], ["O", 0.7371, 0.1507, 0.8479], ["N", 0.8701, 0.9018, 0.0733], ["Al", 0.7506, 0.0222, 0.5128], ["O", 0.4101, 0.6935, 0.0325], ["N", 0.1972, 0.1227, 0.2693], ["N", 0.1734, 0.2126, 0.0383], ["N", 0.9806, 0.185, 0.1719], ["Sr", 0.7795, 0.8237, 0.337], ["Sr", 0.1724, 0.5556, 0.596], ["O", 0.9475, 0.6396, 0.9967], ["Sr", 0.7757, 0.6152, 0.0771], ["O", 0.2467, 0.2284, 0.773], ["Sr", 0.2711, 0.8155, 0.0696], ["O", 0.5429, 0.0422, 0.8138], ["Sr", 0.2124, 0.7517, 0.3808], ["Al", 0.4033, 0.151, 0.5046], ["N", 0.4514, 0.8504, 0.6962], ["Sr", 0.6075, 0.1851, 0.675], ["Sr", 0.309, 0.5659, 0.8617], ["O", 0.7629, 0.4363, 0.1314], ["O", 0.7272, 0.5506, 0.8703], ["Sr", 0.2106, 0.0767, 0.6337], ["O", 0.0282, 0.211, 0.6301], ["Al", 0.6901, 0.6794, 0.857], ["Al", 0.0544, 0.7842, 0.6061], ["O", 0.878, 0.9641, 0.4894], ["Al", 0.4803, 0.7151, 0.6933], ["N", 0.0276, 0.9226, 0.6706], ["Al", 0.0098, 0.9371, 0.5119], ["O", 0.1412, 0.9354, 0.0164], ["O", 0.0553, 0.4355, 0.462], ["O", 0.1811, 0.6955, 0.912], ["O", 0.5504, 0.48, 0.5045], ["Sr", 0.3594, 0.2776, 0.9326], ["O", 0.8064, 0.4242, 0.4181], ["O", 0.4283, 0.2118, 0.1224], ["Sr", 0.9362, 0.5984, 0.4408], ["O", 0.6751, 0.6872, 0.2387], ["O", 0.3602, 0.0345, 0.4022], ["O", 0.1204, 0.0078, 0.4533], ["N", 0.2714, 0.4494, 0.0126], ["Sr", 0.006, 0.8056, 0.9333], ["O", 0.6702, 0.1757, 0.1787], ["N", 0.172, 0.3545, 0.2438], ["Al", 0.1811, 0.3615, 0.0841], ["O", 0.6442, 0.3667, 0.651], ["O", 0.4287, 0.0695, 0.6195], ["Sr", 0.537, 0.0622, 0.276], ["O", 0.0399, 0.3717, 0.037], ["Sr", 0.8119, 0.812, 0.6407], ["O", 0.7255, 0.9843, 0.663], ["Sr", 0.1345, 0.0571, 0.8829], ["O", 0.24, 0.5564, 0.3879], ["Sr", 0.7094, 0.2412, 0.3867], ["Sr", 0.8217, 0.0904, 0.0649], ["O", 0.2112, 0.8929, 0.2559]]}, "run_times": ["r²SCAN and HSE06 on the channel's crystal in our DFT code (8 atoms): 8 s on 16 vCPUs (Intel Xeon).", "melt and quench of the insulator on the channel with PET-MAD, 10 runs (281 atoms): 626 to 1,170 s each on 16 vCPUs (AMD EPYC, Intel Xeon).", "r²SCAN relaxation of the stack in our DFT code, 10 runs (377 atoms): 323 to 743 s each on 16 vCPUs (AMD EPYC, Intel Xeon).", "melt, quench and vibrations of the glass with PET-MAD, on its energy's gradient, 6 runs (110 atoms): 2,585 to 3,644 s each on 4 vCPUs (AMD EPYC).", "r²SCAN relaxation of the glass in our DFT code, 6 runs (110 atoms): 165 to 582 s each on 16 vCPUs (AMD EPYC, Intel Xeon).", "levels of the glass in our DFT code, once with HSE06 and twice with dielectric-dependent PBE0, 6 runs (110 atoms): 244 to 824 s each on 16 vCPUs (AMD EPYC, Intel Xeon)."]}